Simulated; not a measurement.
{"formula": "K3FeO4", "space_group": "Pnma", "property": "band gap", "method": {"name": "HSE06, without phonons or spin–orbit coupling", "program": "dft", "known_error": "In our tests on 44 magnetic insulators of 3d metals, HSE06 missed the measured gap, mostly an edge of absorption, by 0.7 eV on average, and was usually too wide."}, "notes": ["The remaining notes are on the crystal's structure and ground state.", "r²SCAN+U can choose the wrong magnetic order, or give one to a crystal that really has none."], "caution": "The crystal's structure or ground state is in some doubt; see the notes after the results.", "structure": {"cell": {"a": 7.643, "b": 9.036, "c": 7.786}, "sites": [["K", "4c", 0.1703, 0.25, 0.0571], ["K", "8d", 0.0355, 0.5354, 0.2807], ["Fe", "4c", 0.2269, 0.25, 0.5079], ["O", "4c", 0.0216, 0.25, 0.4233], ["O", "4c", 0.214, 0.25, 0.7255], ["O", "8d", 0.185, 0.5786, 0.9581]], "relaxed_in": "r²SCAN+U (U = 2.5 eV on Fe)", "starting_structure": "a measured one from the Crystallography Open Database"}, "values": {"band_gap_eV": 2.05, "gap_type": "direct", "valence_top_at": "Γ", "conduction_bottom_at": "Γ", "least_direct_gap_eV": 2.05, "sizes_of_the_largest_moments_within_atomic_spheres_μB": {"Fe": 2.28, "O": 0.15}}, "ground_state": {"method": "r²SCAN+U", "program": "dft", "energy_above_hull_meV_per_atom": 3, "band_gap_eV": 0.69, "magnetic_order": "ferromagnetic", "kind_of_order_is_decided_in_this_method": false}, "notes_on_the_results": {"notes": ["Both edges belong to the majority spin.", "The remaining notes are on the crystal's structure and ground state.", "The magnetic order is undecided, since the lowest states are too close to rank with confidence.", "The gap depends on the order: in r²SCAN+U and on the same k-points, another state, with opposed spins and no net moment, has a gap that is 0.13 eV wider."]}, "run_times": {"this_property": ["HSE06 single point with band energies (32 atoms, 3×3×3 k-mesh, bands at 7 k-points, spin-polarised): 56 s on 32 vCPUs (AMD EPYC)."]}}